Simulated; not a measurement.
{"formula": "BaCu2Sn2", "space_group": "C2/m", "property": "plasma frequency and Fermi velocity", "method": {"name": "r²SCAN", "program": "The DFT code and BoltzTraP2 26.3.1", "known_error": "In our tests on 28 metals, its plasma frequencies missed the measured ones by 13% in the median and were mostly too high, most of all in the magnets Fe and FeSn, at 1.7 and 2.6 times the measured."}, "notes": ["BoltzTraP2 interpolated the bands from 468 irreducible k-points. The sums over the Fermi surface are at 300 K, without spin–orbit coupling. The plasma frequency is Drude's, unscreened. All electrons are taken to have one mean free path λ, which isn't calculated. Correlations that make electrons heavier are left out."], "caution": "The crystal's structure or ground state is in some doubt; see the notes after the results.", "values": {"plasma_frequency_eV": 3.87, "rms_fermi_velocity_1e5_m_per_s": 5.79, "resistivity_times_mean_free_path_1e-16_ohm_m2": 20.7, "lowest_plasma_frequency_eV": 3.35, "highest_plasma_frequency_eV": 4.2, "resistivity_times_mean_free_path_along_best_axis_1e-16_ohm_m2": 18.1, "resistivity_times_mean_free_path_along_worst_axis_1e-16_ohm_m2": 26.0}, "structure": {"cell": {"a": 11.981, "b": 4.359, "c": 4.893, "beta": 106.76}, "sites": [["Ba", "2a", 0, 0, 0], ["Cu", "4i", 0.2586, 0, 0.867], ["Sn", "4i", 0.34, 0, 0.4226]], "relaxed_in": "r²SCAN", "starting_structure": "a calculated one, made by putting other elements into a structure from the Materials Project or the Crystallography Open Database and relaxing it with the learned potential PET-OMat"}, "ground_state": {"method": "r²SCAN", "program": "dft", "energy_above_hull_meV_per_atom": 34, "magnetic_order": "none"}, "notes_on_the_results": {"notes": ["The plasma frequency is 4.20 eV at 4° from [10−1], 4.00 along b and 3.35 at 23° from the normal to the ab plane, with a root mean square of 3.87. On their own k-mesh, these sums have 0.42 states per eV and atom at the Fermi level.", "The resistivity times λ is 18.1 × 10⁻¹⁶ Ω m² at 16° from [10−1], 19.4 along b and 26.0 at 31° from [101], with a harmonic mean of 20.7.", "The remaining notes are on the crystal's structure and ground state.", "Learned potentials relaxed some other structures of this formula and put them higher, and DFT didn't calculate them, so one may still be lower."]}, "run_times": {"this_property": ["r²SCAN single point with band energies (5 atoms, 360 k-points, bands at 165 k-points): 25 s on 4 vCPUs (Intel Xeon).", "r²SCAN single point with band energies, 2 runs (5 atoms, 360 k-points): 14 s (bands at 468 k-points) and 19 s (bands at 320 k-points) on 16 vCPUs (Intel Xeon).", "BoltzTraP2, band interpolation and Boltzmann transport, 2 runs (5 atoms, 3 bands): 6 s (165 irreducible k-points) and 7 s (468 irreducible k-points) on 4 vCPUs (AMD EPYC).", "Together these used 11 vCPU-minutes."]}}